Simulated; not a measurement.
{"formula": "LiTl2ZnCl5", "space_group": "Cmc2_1", "property": "electric field gradients and quadrupole couplings", "method": {"name": "r²SCAN+rVV10", "program": "dft", "known_error": "In our tests on 74 crystals, 83 quadrupole couplings of various elements lay typically 10% from the measured ones, and within 25% four times in five, though small ones can be far off."}, "notes": ["The gradients are for atoms at rest. Vzz is the tensor's principal value of largest size. A coupling is the size of eQVzz/h, for the isotope's tabulated quadrupole moment Q (Stone, IAEA, INDC(NDS)-0833, 2021). A site's number counts its element's sites in the structure's order.", "Spin–orbit coupling is left out, which can move the gradients at and beside Tl. In our tests it moved some heavy elements' by next to nothing, and Bi's in Bi₂Se₃ by over half.", "We haven't compared a gradient at Tl1 and Tl2 with measurement, so the known error doesn't cover it.", "The remaining notes are on the crystal's structure and ground state.", "Without spin–orbit coupling, the gap in r²SCAN+rVV10 of a halide of Tl or Pb is typically about 10% too narrow.", "With spin–orbit coupling a gap in r²SCAN+rVV10 is usually too narrow, so it needn't be nearer the real one than the gap without."], "caution": "Some of these results are doubtful; see the notes after them.", "values": {"sites": {"Li": {"Vzz_1e21_V_per_m2": 0.059, "asymmetry": 0.45, "isotope": "7Li", "quadrupole_coupling_size_MHz": 0.057, "highest_NQR_line_MHz": 0.03}, "Tl1": {"Vzz_1e21_V_per_m2": -9.51, "asymmetry": 0.07}, "Tl2": {"Vzz_1e21_V_per_m2": 5.16, "asymmetry": 0.67}, "Zn": {"Vzz_1e21_V_per_m2": -2.32, "asymmetry": 0.39, "isotope": "67Zn", "quadrupole_coupling_size_MHz": 6.86, "highest_NQR_line_MHz": 2.0}, "Cl1": {"Vzz_1e21_V_per_m2": -10.6, "asymmetry": 1.0, "isotope": "35Cl", "quadrupole_coupling_size_MHz": 21.0, "highest_NQR_line_MHz": 12.1}, "Cl2": {"Vzz_1e21_V_per_m2": -0.88, "asymmetry": 0.92, "Vzz_axis": "at 66° to its shortest bond (to Li)", "isotope": "35Cl", "quadrupole_coupling_size_MHz": 1.75, "highest_NQR_line_MHz": 0.99}, "Cl3": {"Vzz_1e21_V_per_m2": 9.89, "asymmetry": 0.08, "Vzz_axis": "towards a neighbouring Zn", "isotope": "35Cl", "quadrupole_coupling_size_MHz": 19.5, "highest_NQR_line_MHz": 9.78}, "Cl4": {"Vzz_1e21_V_per_m2": 3.1, "asymmetry": 0.08, "Vzz_axis": "at 89° to its shortest bond (to Li)", "isotope": "35Cl", "quadrupole_coupling_size_MHz": 6.12, "highest_NQR_line_MHz": 3.06}, "Cl5": {"Vzz_1e21_V_per_m2": 10.3, "asymmetry": 0.24, "Vzz_axis": "towards a neighbouring Zn", "isotope": "35Cl", "quadrupole_coupling_size_MHz": 20.3, "highest_NQR_line_MHz": 10.2}}}, "structure": {"cell": {"a": 3.807, "b": 18.221, "c": 13.13}, "sites": [["Li", "4a", 0, 0.2196, 0], ["Tl", "4a", 0, 0.1279, 0.3506], ["Tl", "4a", 0, 0.1409, 0.7147], ["Zn", "4a", 0, 0.4386, 0.5965], ["Cl", "4a", 0, 0.0398, -0.0001], ["Cl", "4a", 0, 0.294, 0.3837], ["Cl", "4a", 0, 0.3179, 0.6404], ["Cl", "4a", 0, 0.3488, 0.0261], ["Cl", "4a", 0, 0.5023, 0.7419]], "relaxed_in": "r²SCAN+rVV10", "starting_structure": "a calculated one from the Alexandria database"}, "ground_state": {"method": "r²SCAN+rVV10", "program": "dft", "energy_above_hull_meV_per_atom": 29, "magnetic_order": "none"}, "notes_on_the_results": {"notes": ["By Löwdin's projections, Cl1's p orbital along the axis of Vzz holds 1.95 electrons, and the two across it 1.83 each on average; Cl3's p orbital along the axis of Vzz holds 1.79 electrons, and the two across it 1.91 each on average; Cl5's p orbital along the axis of Vzz holds 1.79 electrons, and the two across it 1.87 each on average. These counts move charge from anions to cations, so they compare only between sites with like neighbours, and to about 0.03 electron. In our tests an imbalance of under 0.2 electron followed the gradient poorly.", "Where the asymmetry is near 1, Vzz's sign and axis say little."]}, "run_times": {"this_property": ["r²SCAN+rVV10 single point with electric field gradients (18 atoms, 80 k-points): 12 s on 16 vCPUs (Intel Xeon).", "r²SCAN+rVV10 single point (18 atoms, 80 k-points): 24 s on 16 vCPUs (Intel Xeon).", "Together these used 9.6 vCPU-minutes."]}}